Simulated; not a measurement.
{"formula": "Fr2Cu3CoF12", "space_group": "C2/m", "property": "electric field gradients and quadrupole couplings", "method": {"name": "r²SCAN+U (U = 2.3 eV on Co)", "program": "dft", "known_error": "In our tests on 74 crystals, none a known magnet or with a U, 83 quadrupole couplings lay typically 10% from the measured ones, but small ones can be far off, and in four salts with nearly degenerate d orbitals Fe's Mössbauer splittings were mostly 1.6 to 3 times too large."}, "notes": ["The gradients are for atoms at rest. Vzz is the tensor's principal value of largest size. A coupling is the size of eQVzz/h, for the isotope's tabulated quadrupole moment Q (Stone, IAEA, INDC(NDS)-0833, 2021). A site's number counts its element's sites in the structure's order.", "We haven't compared a gradient at Fr with measurement, so the known error doesn't cover it.", "The gradients are those of the magnetic state, whose order, uneven filling of the orbitals or slight distortion can give a site a gradient or an asymmetry that the structure's symmetry forbids. Where it makes a site's atoms differ, the largest is given. An NQR line leaves out the hyperfine field of that order, which would split it.", "The values leave out spin–orbit coupling.", "The remaining notes are on the crystal's structure and ground state.", "Nearly all the compounds of Fr from which the hull is built are copies of like elements' compounds, so a missing competing phase is likelier than usual.", "r²SCAN+U can choose the wrong magnetic order, or give one to a crystal that really has none.", "With a U, an order of the d orbitals can distort a crystal far more than it really does."], "caution": "The crystal's structure or ground state is in some doubt; see the notes after the results.", "structure": {"cell": {"a": 12.412, "b": 7.353, "c": 7.345, "beta": 125.25}, "sites": [["Fr", "4i", 0.3806, 0, 0.6335], ["Cu", "2a", 0, 0, 0], ["Cu", "4e", 0.25, 0.25, 0], ["Co", "2c", 0, 0, 0.5], ["F", "4i", 0.0763, 0, 0.3476], ["F", "4i", 0.3172, 0, 0.056], ["F", "8j", 0.1231, 0.1954, 0.6915], ["F", "8j", 0.125, 0.1858, 0.0667]], "relaxed_in": "r²SCAN+U (U = 2.3 eV on Co)", "starting_structure": "a guess, made by putting other elements into another crystal's structure, with its cell estimated from like compounds, by learned potentials and a fit to DFT's volumes"}, "values": {"sites": {"Fr": {"Vzz_1e21_V_per_m2": -7.75, "asymmetry": 0.14}, "Cu1": {"Vzz_1e21_V_per_m2": -19.7, "asymmetry": 0.04, "Vzz_axis": "at 89° to its shortest bond (to F)", "isotope": "63Cu", "quadrupole_coupling_size_MHz": 105, "highest_NQR_line_MHz": 52.5}, "Cu2": {"Vzz_1e21_V_per_m2": -15.1, "asymmetry": 0.43, "Vzz_axis": "towards a neighbouring F", "isotope": "63Cu", "quadrupole_coupling_size_MHz": 80.6, "highest_NQR_line_MHz": 41.5}, "Co": {"Vzz_1e21_V_per_m2": 13.8, "asymmetry": 0.24, "isotope": "59Co", "quadrupole_coupling_size_MHz": 140, "highest_NQR_line_MHz": 29.9}, "F1": {"Vzz_1e21_V_per_m2": 8.77, "asymmetry": 0.3}, "F2": {"Vzz_1e21_V_per_m2": 13.7, "asymmetry": 0.15}, "F3": {"Vzz_1e21_V_per_m2": 13.1, "asymmetry": 0.22}, "F4": {"Vzz_1e21_V_per_m2": 14.4, "asymmetry": 0.28}}}, "ground_state": {"method": "r²SCAN+U", "program": "dft", "energy_above_hull_meV_per_atom": 0, "magnetic_order": "ferrimagnetic"}, "notes_on_the_results": {"notes": ["By Löwdin's projections, Cu1's d orbitals hold 9.10 electrons, and dxy + dx²−y² − (dxz + dyz)/2 − dz² is −0.63, with z along the axis of Vzz; Cu2's d orbitals hold 8.95 electrons, and dxy + dx²−y² − (dxz + dyz)/2 − dz² is −0.35, with z along the axis of Vzz. These counts move charge from anions to cations, so they compare only between sites with like neighbours, and to about 0.03 electron. A positive imbalance makes Vzz more positive, but uneven p orbitals, which aren't counted, often outweigh it.", "The remaining notes are on the crystal's structure and ground state.", "The crystal's relaxation began in space group R-3m with 18 atoms in the primitive cell, and didn't keep that symmetry.", "The electrons with a U may settle in several states, and this is the lowest that a search found in this cell.", "The crystal comes out as a metal with its U, which suits insulators: a U favours moments, and an order of charges or orbitals that would open a gap can be missed."]}, "run_times": {"this_property": ["r²SCAN+U single point with electric field gradients (18 atoms, 392 k-points, spin-polarised): 3.6 min on 16 vCPUs (Intel Xeon).", "r²SCAN+U single point (18 atoms, 392 k-points, spin-polarised): 5.1 min on 16 vCPUs (Intel Xeon).", "Together these used 2.3 vCPU-hours."]}}